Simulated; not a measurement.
{"molecule": "SiH(NSi2H6)", "what": "The cross section and rate for the ionisation of (disilylamido)hydridosilicon by electrons, with its polarisability, in the gas", "formula": "H7NSi3", "ligands": {"NSi2H6": "disilylamido"}, "about": "Each species is calculated as one molecule in vacuum, in its lowest form found. Molecules are chosen to fill series, and some have never been made.", "series": ["The ions of SiHX, in the gas", "The ions of SiHₙ(NSi2H6), in the gas"], "method": {"structure": "The lowest form found of the neutral, a singlet, from starts that the learned potential OrbMol-v2 proposed. It was relaxed in ωB97X-D3(BJ), in PySCF.", "cross_section": "The binary-encounter-Bethe (BEB) model of Kim and Rudd (Phys. Rev. A 50, 3954), a formula with no fitted constant, on the binding and kinetic energies of Hartree–Fock orbitals from PySCF 2.15.1. Those are in def2-TZVP. The level with the largest share (96%) of the orbital that ωB97X-D3(BJ)'s ion lacks is moved to ωB97M-V's vertical ionisation energy, as is any that lies above that, and the others keep Hartree–Fock's energies, which are often too deep. The rates depend strongly on those levels, so they're rougher than the peak. It's the total over all the ions that a collision gives, but leaves out excitation followed by autoionisation. Orbitals of like energies are listed together. Atoms beyond Ne have that basis uncontracted, and SBKJC core potentials, after Huo and Kim (Chem. Phys. Lett. 319, 576). Ionisation from those cores is left out.", "on_G₀W₀'s_levels": "The same sum, on ωB97X-D3(BJ)'s orbitals in that basis, with their binding energies from PySCF's G₀W₀ (density-fitted, by analytic continuation), and with no level moved. Each estimates a band of the photoelectron spectrum, without spin–orbit coupling, though beyond about 20 eV a real band often breaks up into satellites. Levels that DFT puts deeper than 40 eV only keep DFT's energies, and are marked so. A level's make-up is Löwdin's, in the free atoms' orbitals.", "dipole_and_polarisability": "ωB97M-V without its VV10 term, in PySCF, with all electrons in x2c-TZVPPall and diffuse functions. The polarisability is the electronic part alone, from the dipole in small static fields."}, "checks_against_measurements": ["On 13 measured peak cross sections of main-group molecules (etchants, CO2 and halides of Si, Ga, Ge and Sn), BEB on Hartree–Fock's levels is off by a mean of 1.54 Å² (20.6%), and it misses the limits that were set beforehand (20% in values, 50% in their differences, and 85% of those with the right sign). Its mean signed error is -9.8%, and its largest is 3.71 Å². Its differences between related molecules are 38% off, and 10 of the 11 that are clearly not zero have the right sign. On those 13, BEB on G₀W₀'s levels is off by 22.7%, and misses the limits too. On 7 more (alcohols, oxides of nitrogen and C2H2), which are too few to judge, the two are off by 12.5% and 20.6%, or 16.1% and 19.5% with a rough value for SiMe4.", "The rates, and the cross sections away from the peak, aren't checked.", "On 240 measured photoelectron bands up to 20 eV, of 50 small closed-shell molecules with no metal (matched in order), G₀W₀ is off by a mean of 0.24 eV (1.6%) and at most 1.0 eV, which passes the limit of 3% that was set beforehand. On 58 measured first bands of closed shells, many with heavy atoms, G₀W₀ is off by a mean of 0.15 eV (1.3%) and at most 0.5 eV, which passes the limit of 3% that was set beforehand. Radicals' aren't checked.", "On 16 measured polarisabilities (of hydrides, halides, three metallocenes and OsO4), ωB97M-V is off by a mean of 0.31 Å³ (3.6%), which passes the limit of 6% that was set beforehand, as do its trends. It had no case like this one, so this counts as unchecked."], "vertical_ionisation_energy_eV": {"ωB97M-V": 8.78, "PBE0-D3(BJ)": 8.58, "r²SCAN-D4": 8.48, "B2GP-PLYP-D3(BJ)": 8.63, "CCSD(T)": 8.79}, "Hartree–Fock_orbitals_[binding_eV,kinetic_eV,electrons]": [[9.0, 14.6, 2, "moved to the ionisation energy"], [11.4, 29.6, 2], [12.9, 18.6, 2], [13.0, 22.5, 2], [13.3, 14.9, 2], [13.9, 19.1, 2], [14.6, 19.7, 2], [15.2, 24.8, 2], [17.5, 17.2, 2], [19.8, 17.1, 2], [20.4, 15.2, 2], [31.0, 45.4, 2], [423.1, 601.9, 2]], "BEB_cross_section_Å²": {"10 eV": 0.339, "12 eV": 0.937, "15 eV": 2.51, "20 eV": 5.86, "30 eV": 10.4, "50 eV": 13.4, "70 eV": 13.6, "100 eV": 12.7, "200 eV": 9.55, "500 eV": 5.36, "1000 eV": 3.18}, "its_peak": {"eV": 62, "Å²": 13.6}, "BEB_rate_coefficient_for_Maxwellian_electrons_m³_per_s": {"kT = 2 eV": {"value": 5.2e-16, "with_the_methods'_highest_and_lowest_ionisation_energies": [5.1e-16, 6.1e-16]}, "kT = 3 eV": {"value": 3.7e-15, "with_the_methods'_highest_and_lowest_ionisation_energies": [3.7e-15, 4e-15]}, "kT = 5 eV": {"value": 2.2e-14, "with_the_methods'_highest_and_lowest_ionisation_energies": [2.2e-14, 2.3e-14]}, "kT = 10 eV": {"value": 1.1e-13, "with_the_methods'_highest_and_lowest_ionisation_energies": [1.1e-13, 1.1e-13]}}, "on_G₀W₀'s_levels": {"G₀W₀_levels_[binding_eV,kinetic_eV,electrons,make-up]": [[9.0, 15.6, 2, "50% Si 3p, 27% Si 3s"], [10.8, 29.8, 2, "51% N 2p, 34% H 1s"], [12.3, 19.9, 2, "55% H 1s, 30% Si 3p"], [12.3, 23.3, 2, "45% H 1s, 29% Si 3p"], [12.8, 14.9, 2, "60% H 1s, 37% Si 3p"], [13.2, 18.9, 2, "41% H 1s, 29% Si 3p"], [13.7, 19.9, 2, "36% Si 3p, 33% N 2p"], [14.1, 24.6, 2, "36% N 2p, 29% H 1s"], [16.3, 18.0, 2, "39% H 1s, 32% Si 3s"], [18.1, 16.6, 2, "38% Si 3s, 30% N 2p"], [18.7, 14.7, 2, "40% Si 3s, 28% H 1s"], [26.2, 45.2, 2, "62% N 2s, 20% Si 3p"], [392.1, 601.4, 2, "100% N 1s", "DFT's"]], "BEB_cross_section_Å²": {"10 eV": 0.255, "12 eV": 0.898, "15 eV": 2.91, "20 eV": 6.68, "30 eV": 11.5, "50 eV": 14.6, "70 eV": 14.7, "100 eV": 13.7, "200 eV": 10.2, "500 eV": 5.71, "1000 eV": 3.39}, "its_peak": {"eV": 61, "Å²": 14.8}, "BEB_rate_coefficient_for_Maxwellian_electrons_m³_per_s": {"kT = 2 eV": 5.3e-16, "kT = 3 eV": 4e-15, "kT = 5 eV": 2.4e-14, "kT = 10 eV": 1.2e-13}, "agreement": "Its first level, at 8.99 eV, is 2% above ωB97M-V's vertical ionisation energy. Its peak is 9% above that on Hartree–Fock's levels, and its rate at kT = 3 eV is 8% above theirs."}, "in_ωB97M-V": {"dipole_moment_D": 0.51, "mean_polarisability_Å³": 13.6}, "atoms_in_ωB97X-D3(BJ)_Å": "Si 0.000 0.000 0.000; H -0.474 -0.068 -1.460; Si 2.180 -1.733 1.171; N 1.183 -1.243 -0.173; Si 1.375 -2.018 -1.728; H 1.800 -0.913 2.344; H 3.613 -1.525 0.849; H 1.972 -3.171 1.466; H 0.122 -2.693 -2.135; H 1.773 -1.034 -2.759; H 2.450 -3.038 -1.594", "run_times": ["ωB97X-D3(BJ) relaxations of a neutral species, with its vibrations, and its single points in four functionals and with spin–orbit coupling, and its ions at that structure, its Hartree–Fock orbitals and its dipole in small fields, in PySCF (11 atoms): 659 s on 4 vCPUs (AMD EPYC).", "ωB97X-D3(BJ) single points of a neutral and its cation, with the neutral's Hartree–Fock orbitals and G0W0 levels, in PySCF (11 atoms): 52 s on 4 vCPUs (Intel Xeon)."]}